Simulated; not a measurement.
{"formula": "GdCrF6", "space_group": "R-3", "property": "Bader charges", "method": {"name": "r²SCAN+U (U = 1 eV on Cr), with Bader's analysis of the density", "program": "our DFT code", "known_error": "In our tests on over 100 crystals, our DFT code's and VASP's mean charges of an element differed by 0.01 e in the median, and by about 0.3 e at most, in perchlorates, where our DFT code's match a calculation with all the electrons."}, "notes": ["A Bader charge is not an oxidation state: in a salt it's usually smaller, and in an alloy it also counts how the atoms share the space.", "Our own script averages the atoms' charges, and gives any maximum of the density on a bond between two like atoms of a non-metal or metalloid to those atoms.", "The remaining notes are on the crystal's structure and ground state.", "In our tests on five chlorides and bromides, the gap in r²SCAN with a U was up to 1.5 eV too narrow. We have tested no fluoride, whose gap may be several eV too narrow.", "r²SCAN+U can choose the wrong magnetic order, or give one to a crystal that really has none."], "caution": "The crystal's structure or ground state is in some doubt; see the notes after the results.", "values": {"mean_charges_e": {"Gd": 2.39, "Cr": 2.09, "F": -0.75}, "mean_basin_volumes_Å3": {"Gd": 15.0, "Cr": 7.4, "F": 16.1}}, "structure": {"cell": {"a": 5.403, "c": 14.439}, "sites": [["Gd", "3a", 0, 0, 0], ["Cr", "3b", 0, 0, 0.5], ["F", "18f", 0.0298, 0.3988, 0.2437]], "relaxed_in": "r²SCAN+U (U = 1 eV on Cr)", "starting_structure": "a calculated one, made by putting other elements into a structure from the Materials Project or the Crystallography Open Database and relaxing it with the learned potential PET-OMat"}, "ground_state": {"method": "r²SCAN+U", "program": "our DFT code", "energy_above_hull_meV_per_atom": 60, "magnetic_order": "ferrimagnetic"}, "notes_on_the_results": {"notes": ["The basins leave out 2% of the cell, where the density is under 0.001 electrons per bohr³.", "The remaining notes are on the crystal's structure and ground state.", "The crystal's relaxation moved far from the starting structure."]}, "run_times": {"this_property": ["Our DFT code, r²SCAN+U single point with Bader charges (8 atoms, 400 k-points, spin-polarised): 72 s on 4 vCPUs (Intel Xeon)."]}}